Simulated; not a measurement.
{"formula": "ZnPdScO4", "space_group": "C2/c", "property": "magnetic ordering temperature, exchange couplings and magnons", "method": {"name": "r²SCAN fit to collinear orders' energies, with a classical Monte Carlo", "program": "The DFT code and UppASD 6.0.2", "known_error": "On insulators in our tests, it came within a quarter of the measured ordering temperature for 8 of 17, and was mostly too high."}, "notes": ["These values belong to the calculated collinear order, which may well not be the real one, and another order would have others.", "The couplings are from the energies of collinear orders, with the relaxed crystal held. 18 runs were made, in cells of up to 56 atoms. The k-meshes have 30 to 72 points.", "The model leaves out anisotropy, which can hold a collinear order against a small gain.", "The Curie–Weiss temperature is much rougher than an ordering temperature, and can have the wrong sign where couplings compete.", "A coupling's neighbours are the number of such pairs that an atom of its first site has, on average.", "With the same couplings, quantum spins S would have mean-field and Curie–Weiss temperatures (S + 1)/S times as large as these classical ones.", "The remaining notes are on the crystal's structure and ground state.", "r²SCAN can choose the wrong magnetic order, or give one to a crystal that really has none."], "caution": "Some of these results are doubtful; see the notes after them.", "values": {"neel_temperature_K": null, "mean_field_temperature_K": null, "curie_weiss_temperature_K": -22, "model_keeps_the_order": false, "magnon_bandwidth_meV": null, "mean_spins_with_what_they_induce_μB": {"Pd": 1.0}, "chief_couplings": [{"pair": "Pd–Pd", "distance_Å": 3.1, "neighbours": 2, "spins": "half opposed", "J_meV": 4.45}, {"pair": "Pd–Pd", "distance_Å": 6.03, "neighbours": 2, "spins": "opposed", "J_meV": -0.4}, {"pair": "Pd–Pd", "distance_Å": 6.19, "neighbours": 2, "spins": "opposed", "J_meV": -2.22}, {"pair": "Pd–Pd", "distance_Å": 6.19, "neighbours": 2, "spins": "parallel", "J_meV": -1.54}, {"pair": "Pd–Pd", "distance_Å": 6.19, "neighbours": 2, "spins": "parallel", "J_meV": -0.78}, {"pair": "Pd–Pd", "distance_Å": 6.25, "neighbours": 2, "spins": "opposed", "J_meV": -1.18}, {"pair": "Pd–Pd", "distance_Å": 7.11, "neighbours": 2, "spins": "half opposed", "J_meV": -1.2}]}, "structure": {"cell": {"a": 8.584, "b": 8.464, "c": 6.197, "beta": 133.33}, "sites": [["Zn", "4e", 0, 0.3649, 0.25], ["Pd", "4a", 0, 0, 0], ["Sc", "4c", 0.25, 0.25, 0], ["O", "8f", 0.0088, 0.2414, 0.5293], ["O", "8f", 0.2434, 0.0029, 0.0103]], "relaxed_in": "r²SCAN", "starting_structure": "a calculated one from the Alexandria database"}, "ground_state": {"method": "r²SCAN", "program": "dft", "energy_above_hull_meV_per_atom": 84, "magnetic_order": "antiferromagnetic"}, "notes_on_the_results": {"notes": ["They are fitted to E = −Σ J e·e over pairs of unit vectors, so a positive J favours parallel spins. There are 10 couplings, out to 7.1 Å, which take in those of longer bonds. Of the couplings, 3 are too small to tell from none, and taken as none. The fit misses the energies by 0.35 meV per spin, where those energies span 15 meV per spin. So large a misfit could hide weak couplings that matter, so the results are rough. One of the orders lies 3.8 meV per spin below the calculated order.", "All of one atom's couplings add up to: Pd +2.95 meV. In such a sum each counts as positive where it favours this order. In the model, parallel spins lie 4.3 meV per spin above this order, with the structure held.", "Cooled in UppASD, the model ends in a spiral or canted state, 5.3 meV per spin below this order. That gain is 78.3% of the cooled state's energy. In that state the Pd–Pd pairs at 3.10 Å that are opposed in this order have a mean cosine of +0.49, and the Pd–Pd pairs at 6.19 Å that are parallel in this order have a mean cosine of −0.81.", "In a classical Monte Carlo (UppASD) the cooled state orders at 31 K, against 52 K in mean field. Since that state isn't the collinear order that was calculated, neither of its temperatures is given as a value.", "The remaining notes are on the crystal's structure and ground state.", "The crystal's relaxation began in space group Imma with 14 atoms in the primitive cell, and didn't keep that symmetry.", "Without a U, the gap in r²SCAN of a compound with moments on an open d shell can be several times too narrow."]}, "run_times": {"this_property": ["r²SCAN single point, 18 runs (spin-polarised): from 18 s (28 atoms, 72 k-points) to 2.8 min (56 atoms, 36 k-points) on 16 vCPUs, summing to 20 min.", "UppASD, classical Heisenberg Monte Carlo temperature scan with the model's ground state (4 spins and 28 couplings per cell, supercells of some thousands of spins): 47 s on 16 vCPUs (AMD EPYC).", "Together these used 5.4 vCPU-hours."]}}